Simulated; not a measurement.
{"material": "amorphous Ge₁₁Sb₁₀Te₇₉", "family": "selector and phase-change alloys", "design": {"base": "Te", "second": "Ge", "second_percent": 11, "third": "Sb", "third_percent": 10, "fourth": null, "fourth_percent": 0}, "nominal_atomic_percent": {"Ge": 11.0, "Sb": 10.0, "Te": 79.0}, "method": "One cell of this glass, which learned potentials quenched from the melt and DFT then relaxed. One cell's values scatter about the glass's. The melts were cooled under a load, which was chosen to bring six trial glasses near their measured densities. So fast a quench leaves more disorder than a real glass has, and the composition may really crystallise or unmix. VASP then calculated the cells in r²SCAN+rVV10 at one k-point, without spin. A cell counts as relaxed if no force is over 0.15 eV/Å. A learned potential proposes how the ions follow a strain or a field, and directions in which it slides are pinned. That can leave one cell's modulus a fifth too high. The moduli are Voigt's averages, an upper bound. Neighbours are counted within 0.4 Å of the sum of their covalent radii but not across four-membered rings, and their means are over the atoms. The mean bond length averages each kind of bond's median. The formation energy is from the elements' crystals and molecules, whose runs had their own cutoff and k-meshes, with no correction. The electrons' responses are plain r²SCAN's. The spectrum is of independent electrons on a finer mesh, with the empty bands raised by HSE06's shift. Tauc's line is fitted where α is 100,000 to 400,000 per cm. The index is at 1550 nm, from that spectrum alone. The index leaves out the defects' absorption, below the Tauc gap or under 0.25 eV in r²SCAN. A nearly gapless cell's index can be a fifth from the others'.", "check_against_measurements": {"summary": "Against measurements on chalcogenide films and glasses, this method's mean error, and its root-mean-square error in a change, were: density 3% low and 4% (32 cases, and 1 with no value); Young's modulus 14% low and 20% (32 cases); index 7% high and 11% (18 cases); dielectric constant κ 4% high and 24% (8 cases, and 2 with no value); Tauc gap 22% low and 29% (27 cases). Over amorphous materials of all sorts, they were 1% high and 2% for 50 bond lengths, and 1% high and 13% for 53 coordination numbers. Between like materials the Tauc gap did no better than predicting no change. There were too few cases to judge dielectric constant κ. No formation energy or thermal conductivity was compared.", "properties": {"density": {"bar": "met", "least_change_taken_as_resolved": "10%"}, "Young's modulus": {"bar": "missed, with an error in a change of 20%, against a bar of 13% and 44% for predicting no change", "least_change_taken_as_resolved": "22%"}, "refractive index": {"bar": "missed, with an error in a change of 11%, against a bar of 3.5% and 22% for predicting no change", "least_change_taken_as_resolved": "13%"}, "mean bond length": {"bar": "missed, with an error in a change of 2.7% among films, against a bar of 2% and 22% for predicting no change", "least_change_taken_as_resolved": "4%"}, "mean coordination number": {"bar": "missed, with an error in a change of 13% (15% among films), against a bar of 10% and 69% for predicting no change", "least_change_taken_as_resolved": "17%"}}, "failed": {"Tauc gap, between like materials": "an error in a change of 29%, against a bar of 9% and 24% for predicting no change"}}, "atoms_in_the_cell": {"Ge": 11, "Sb": 10, "Te": 79}, "density_g_per_cm3": 5.546, "youngs_modulus_gpa": 18.544, "mean_coordination": 2.46, "mean_bond_length_angstrom": 2.771, "formation_energy_ev_per_atom": 0.069, "refractive_index": 4.694, "tauc_gap_ev": 0.614, "bulk_modulus_gpa": 14.794, "shear_modulus_gpa": 7.181, "hse06_gap_between_levels_at_gamma_ev": 0.822, "failures": ["It gave no response to a field. The electrons didn't reach self-consistency."], "structure_from_the_learned_potential": {"cubic_cell_side_angstrom": 15.112, "positions_angstrom": {"Ge": [[4.959, 7.997, 4.305], [14.067, 10.649, 14.973], [1.32, 1.401, 1.862], [4.849, 6.508, 0.715], [9.592, 10.977, 5.443], [4.042, 13.505, 9.301], [11.083, 5.147, 9.616], [0.19, 12.266, 12.491], [1.82, 7.87, 2.526], [0.069, 6.685, 14.378], [1.934, 10.145, 9.654]], "Sb": [[13.038, 1.026, 0.735], [9.487, 13.757, 1.574], [0.526, 2.811, 13.339], [14.57, 6.717, 10.32], [3.918, 12.08, 5.209], [10.301, 11.065, 13.86], [9.811, 7.038, 6.473], [11.269, 1.171, 9.236], [7.644, 2.686, 9.628], [1.708, 0.047, 5.386]], "Te": [[5.1, 8.834, 1.841], [12.731, 7.261, 13.053], [11.377, 7.992, 4.33], [15.045, 13.81, 10.427], [10.554, 2.396, 0.956], [10.831, 13.848, 14.162], [6.218, 12.178, 8.662], [5.134, 7.098, 13.304], [2.389, 10.929, 12.065], [3.961, 12.028, 14.695], [0.055, 13.008, 15.007], [13.43, 1.056, 13.045], [14.612, 9.505, 9.076], [0.975, 8.181, 6.739], [0.012, 14.662, 3.138], [5.872, 13.111, 13.035], [12.058, 7.07, 8.188], [3.934, 3.502, 10.73], [7.204, 8.946, 13.559], [9.033, 1.962, 4.73], [3.351, 4.396, 13.316], [5.636, 12.055, 2.984], [6.838, 1.016, 3.431], [4.691, 2.482, 15.023], [8.06, 11.56, 0.496], [8.913, 7.585, 0.183], [5.611, 9.932, 5.943], [13.293, 10.537, 12.452], [8.218, 13.093, 4.64], [1.345, 5.634, 8.416], [3.815, 8.429, 9.095], [1.577, 6.792, 12.106], [11.964, 11.836, 6.18], [14.692, 14.312, 7.15], [9.09, 14.243, 11.363], [3.341, 2.135, 3.332], [2.188, 12.169, 7.963], [7.063, 5.411, 10.448], [14.69, 3.284, 1.342], [9.836, 3.568, 7.907], [5.69, 9.92, 10.448], [9.187, 9.44, 3.401], [10.529, 14.663, 5.283], [12.615, 4.464, 13.251], [5.901, 14.368, 6.374], [1.478, 2.841, 5.439], [14.105, 5.956, 4.932], [4.029, 13.879, 1.63], [10.988, 11.356, 8.902], [2.19, 0.677, 14.544], [5.675, 3.464, 7.52], [6.53, 4.503, 1.266], [12.244, 13.621, 10.469], [11.089, 4.889, 2.028], [8.871, 9.557, 7.586], [4.094, 14.676, 11.632], [7.227, 2.218, 12.98], [14.333, 7.253, 2.516], [8.288, 5.006, 14.236], [0.066, 10.622, 5.245], [12.019, 10.144, 1.404], [9.499, 6.277, 11.45], [7.418, 0.799, 0.65], [2.042, 10.67, 3.395], [13.263, 3.846, 10.51], [12.01, 4.051, 4.487], [9.845, 2.1, 11.944], [1.58, 1.98, 10.667], [14.441, 3.72, 7.53], [6.541, 6.109, 7.354], [6.847, 6.237, 4.551], [11.928, 12.522, 2.762], [3.896, 0.588, 7.876], [8.899, 14.84, 8.568], [1.04, 9.105, 15.091], [8.937, 11.297, 11.293], [2.772, 6.654, 4.893], [12.863, 1.235, 6.701], [2.487, 5.555, 1.101]]}}, "structure_relaxed_by_dft": {"cubic_cell_side_angstrom": 15.357, "positions_angstrom": {"Ge": [[4.928, 8.323, 4.388], [14.294, 10.713, 15.159], [1.495, 1.384, 1.992], [4.934, 6.89, 0.776], [9.891, 11.113, 5.553], [4.178, 13.722, 9.367], [11.268, 4.994, 9.928], [0.106, 12.332, 12.667], [1.469, 8.051, 2.468], [15.334, 6.637, 14.42], [1.831, 10.408, 9.724]], "Sb": [[13.122, 1.561, 1.332], [10.233, 14.007, 1.391], [0.414, 2.979, 13.876], [14.834, 6.748, 10.345], [4.119, 12.456, 5.156], [10.52, 11.133, 13.91], [9.786, 7.155, 6.893], [11.515, 1.037, 9.264], [7.654, 2.627, 9.552], [1.767, 0.058, 5.478]], "Te": [[5.299, 9.187, 1.936], [12.822, 7.092, 13.433], [11.568, 7.92, 4.788], [15.162, 14.036, 10.733], [11.049, 3.378, 0.597], [11.364, 13.819, 14.174], [6.311, 12.276, 8.772], [5.283, 7.399, 13.575], [2.425, 11.26, 12.111], [4.112, 12.206, 14.77], [0.097, 13.034, 15.2], [13.666, 1.044, 13.892], [14.793, 9.595, 9.139], [0.953, 8.306, 6.734], [0.047, 14.941, 3.189], [6.05, 13.306, 13.132], [12.05, 7.108, 8.587], [3.603, 3.367, 11.022], [7.058, 9.425, 14.132], [9.551, 1.875, 4.376], [3.299, 4.652, 13.45], [5.752, 12.493, 2.859], [7.343, 1.211, 2.843], [4.486, 2.91, 0.123], [8.549, 11.869, 0.662], [9.121, 7.903, 0.058], [5.648, 10.227, 6.04], [13.526, 10.524, 12.613], [8.518, 13.183, 4.639], [1.385, 5.691, 8.517], [3.717, 8.723, 9.095], [1.549, 7.032, 12.193], [12.243, 11.943, 6.379], [15.109, 14.514, 7.39], [9.139, 14.456, 11.398], [3.613, 1.794, 3.441], [2.218, 12.452, 8.033], [7.045, 5.15, 10.783], [15.218, 3.446, 1.645], [9.946, 3.575, 8.083], [5.616, 10.154, 10.516], [9.582, 9.45, 3.582], [10.761, 14.798, 5.383], [12.727, 4.276, 13.431], [5.959, 14.548, 6.185], [1.584, 2.868, 5.566], [14.378, 5.87, 5.103], [3.96, 14.058, 1.459], [11.12, 11.49, 9.085], [2.312, 0.872, 14.846], [5.604, 3.62, 7.663], [6.477, 4.831, 1.44], [12.393, 13.795, 10.591], [11.03, 5.356, 2.642], [8.989, 9.808, 7.73], [4.502, 14.994, 11.648], [7.189, 2.352, 13.564], [14.345, 7.306, 2.658], [8.36, 5.372, 14.671], [0.132, 10.67, 5.152], [12.31, 10.257, 1.444], [9.515, 6.048, 11.693], [7.544, 0.38, 0.179], [2.104, 10.593, 3.279], [13.606, 3.747, 10.642], [12.463, 3.832, 4.467], [9.613, 1.993, 12.159], [1.103, 2.049, 11.124], [14.896, 3.719, 7.527], [6.359, 6.299, 7.544], [6.818, 6.55, 4.823], [12.336, 12.632, 2.784], [4.127, 0.523, 7.861], [9.14, 14.939, 8.589], [0.961, 9.059, 15.234], [9.091, 11.377, 11.437], [2.689, 6.927, 4.831], [13.071, 1.101, 6.818], [2.576, 5.902, 1.219]]}}, "run_times": ["melt and quench on a learned NEP in LAMMPS, and an anneal on PET-MAD-S 1.6, 6 runs (100 atoms): 1,006 to 1,408 s each on 4 vCPUs (AMD EPYC).", "r²SCAN+rVV10 relaxation in VASP, 6 runs (100 atoms): 868 to 1,524 s each on 16 vCPUs (AMD EPYC, Intel Xeon).", "a step, with no result, 4 runs: 128 to 16,568 s each on 16 vCPUs (AMD EPYC, Intel Xeon).", "r²SCAN+rVV10 elastic constants in VASP, 6 runs (100 atoms): 943 to 2,086 s each on 16 vCPUs (AMD EPYC, Intel Xeon).", "HSE06 levels in VASP, 4 runs (100 atoms): 236 to 271 s each on 16 vCPUs (AMD EPYC, Intel Xeon).", "r²SCAN optical spectrum in VASP, 4 runs (100 atoms): 619 to 1,016 s each on 16 vCPUs (AMD EPYC)."]}